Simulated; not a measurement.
{"film": "amorphous In–Ga–Zn oxide (In:Ga:Zn = 3:1:2)", "defect": "an added O₂ molecule", "series": "O₂ molecules in amorphous In–Ga–Zn oxide (In:Ga:Zn = 3:1:2), from site to site", "method": "Plane-wave PAW DFT in our DFT code, at the one k-point (¼, ¼, ¼) and at the film's own fixed lattice. r²SCAN found the structures, with the middle of a smooth cutoff at 330 eV in the searches and then at 540 eV. HSE06, DD-PBE0 and HISS are single points at those structures, at 510 eV. DD-PBE0 has 1/ε∞ = 0.26 of exact exchange, by the film's calculated ε∞, and HISS is a double range-separated hybrid. An even number of electrons was relaxed without spin, and then tested for a lower magnetic state in r²SCAN, but not in the hybrids. \"HSE06, relaxed\" is no single point, but has each structure converged again in HSE06. At each charge DFT relaxed starting structures about the site. Where a first round of those gave a form of the wanted sort, with an even number of electrons, a learned potential proposed more. The lowest form of that sort was taken, which needn't be the lowest in the cell. Where hops were searched, it then settled, step by step, into any lower minimum that it reaches with its charge kept, either over less than 0.2 eV or, if that minimum is no hop away, by a way no higher than its lowest hop. The film wasn't annealed about it. The two added O stay bonded: as a molecule at 0, a superoxide at −1 and a peroxide at −2. Unlike other even forms, the molecule was relaxed with spin, as a triplet, and has to keep at least 1.4 of its spin of 2 on its own atoms. Two separate added O may lie lower, and so may the charge −4, as two oxide ions. The first starts lay within about 3.5 Å of the chosen O, and were followed wherever they relaxed to. No dispersion correction was added, which would lower a molecule's energy in the film. Its turning and rattling are treated as harmonic vibrations, which is crude in a wide void. A formation energy has the Fermi level at the same method's conduction edge, counts O from ½O₂ at rest, and has Kumagai and Oba's correction for a charge's images. A level (q/q′) is the Fermi level at which those charges' lowest forms tie. Unless they say otherwise, levels are counted from the same method's conduction edge in the perfect cell, with its atoms at rest, so a positive one is in the band. The valence edge is that cell's highest filled level, and a level under it means that the holes would rather be in the band. Two charges' forms may lie at different places, and what is calculated from both then includes the energy of that move. The edges are from a 2×2×2 mesh through Γ. Electrons that spread over more than a quarter of the atoms are the band's, and give no value. Atoms' charges and spins, lengths and harmonic wavenumbers are r²SCAN's, the last with all but the defect's own atoms held. A free energy adds the ideal gases, those atoms' modes and an O₂'s spin states, less the chosen O's three modes for each O of the film that those atoms include or replace, and no other change in the film's vibrations or edges. To see whether the glass itself had relaxed, each of r²SCAN's forms was undone and relaxed, which can miss a gain. A form one hop away wasn't, and may include one. It's the end of a hop that was recorded, and others may end lower. In, Ga and Zn count as bonded to O, F or N within 2.65, 2.35 and 2.5 Å, and to Cl within 0.35 more. Two anions are bonded within 2.1 Å, or 2.3 with Cl. A metal's count of O leaves out an added O₂. Its bond to O is broken or made if it passes that length by 0.15 Å on both sides. Coordinates are in Å from the middle of the defect's anions, or from the O that has most of a lone hole, as are a form's distances to the chosen site and to other forms. The film's change leaves out any atom that is added or taken out, with its bonds.", "film's_making": "The film is modelled by 7 cubic, periodic and stoichiometric cells of 168 atoms, with no surface and no hydrogen of their own. A learned potential cooled each from a melt, at 10 K/ps from 1,900 to 700 K, at no pressure. 1 more of this film's cells was dropped for beginning to crystallise. r²SCAN relaxed the cells to zero pressure, though a cube keeps a shear stress of about 1 GPa, and aged them: it put a vacancy (neutral, and +2) or a proton at each O, or a hydride beside each metal atom, relaxed, undid that and relaxed again, and kept any form that was over 0.04 eV lower with no O–O or metal–metal bond. A wider search can still find lower ones. A sputtered or ALD film isn't made so, and its structure may differ.", "known_errors": "At 30 sites of ten such defects in three compositions, r²SCAN's search was repeated with up to twice the starts and other random shakes. Of their 55 forms, 51 kept their energy within 0.05 eV. The other four differed by 0.3 to 0.5 eV (20 to 35% of r²SCAN's mean gap), two each way, so a search can miss a lower form. In cells four times as large, relaxed again in r²SCAN at the lower cutoff and with no new search, 55 formation energies moved by 0.13 eV, and 39 levels by 0.12 (root mean squares; both about 9% of that gap). Those of charged added O, of two holes and of two trapped electrons moved by up to 0.5. At the same structures, 16 r²SCAN levels differed in VASP by 0.04 eV, and 47 formation energies by 0.08 (root mean squares; 3 and 6% of that gap). From each method's conduction edge, 27 two-electron levels of added O, and of N, F or Cl in an O's place, lay on average 0.60 eV higher in r²SCAN than in the RPA with G₀W₀'s edge, and 0.42 higher in HSE06 (20 and 14% of G₀W₀'s gap). DD-PBE0's and HISS's differed from the RPA's by 2 and 4% of it (root mean squares).", "lab_check": "No energy or level of this defect in an amorphous film was compared with a measurement, so those and their trends with composition are unchecked. We found no sound measured energy of a peroxide of In, Ga or Zn. In crystals, the enthalpies of making Li₂O₂, SrO₂ and BaO₂ from their metals' oxides and O₂ were compared with measured ones, at 298 K and with r²SCAN's harmonic modes. HSE06's were too high by 0.29 eV for each added O (a root mean square; 49% of their size), which misses our bar of 0.2 eV, DD-PBE0's by 49%, HISS's by 41% and r²SCAN's by 27%. HSE06's changes between metals were off by 17% of the measured changes, within our bar of 50%. HSE06's gap of amorphous InGaZnO₄ is 21% under measured ones, and DD-PBE0's and HISS's are 8 to 9% over.", "cell": {"atoms": "In36 Ga12 Zn24 O96", "side_Å": 12.93, "film's_density_g/cm³": 6.19}, "site": "cell 4, site 153, an O that was chosen beside its cell's widest void", "cell's_gap_eV": {"r²SCAN": 1.07, "HSE06": 2.15, "DD-PBE0": 2.94, "HISS": 3.04, "HSE06, relaxed": 2.22}, "calculated_static_permittivity_in_the_correction": 13.9, "charges": [{"charge": "0", "starting_structures": "28, of which 8 shared their charge with a band, or had another spin on the molecule", "it_is": "a triplet O₂ molecule", "bonds": ["O–O at 1.234 Å"], "its_anions": [{"atom": "O", "its_metals_(and_how_many_O_each_has)": "Zn at 2.48 Å (4 O)", "Bader_charge_e": -0.06, "spin": 0.93}, {"atom": "O", "its_metals_(and_how_many_O_each_has)": "In at 2.46 Å (4 O)", "Bader_charge_e": -0.22, "spin": 0.68}], "from_the_chosen_site_Å": 3.14, "film's_change": {"furthest_move": "O by 0.91 Å", "move_over_0.5_Å": "1 O and 1 Zn", "bonds_broken": "1 Zn–O"}, "its_own_atoms'_wavenumbers_cm⁻¹": [1354, 300, 253, 225, 189, 132], "formation_energy_eV": {"r²SCAN": 1.3, "HSE06": 1.89, "DD-PBE0": 1.88, "HISS": 1.88, "HSE06, relaxed": 1.84}, "to_add_for_a_free_energy_eV": {"against": "0.2 bar of O₂", "100 °C": 0.68}}, {"charge": "−1", "starting_structures": "14, of which 3 shared their charge with a band, or had another spin on the molecule", "it_is": "a superoxide ion", "bonds": ["O–O at 1.339 Å"], "its_anions": [{"atom": "O", "its_metals_(and_how_many_O_each_has)": "Zn at 2.15 Å (4 O), Zn at 2.22 Å (3 O), Zn at 2.37 Å (3 O)", "Bader_charge_e": -0.47, "spin": 0.38}, {"atom": "O", "its_metals_(and_how_many_O_each_has)": "In at 2.26 Å (4 O)", "Bader_charge_e": -0.39, "spin": 0.46}], "from_the_chosen_site_Å": 3.64, "film's_change": {"furthest_move": "O by 1.40 Å", "move_over_0.5_Å": "1 O, 1 Zn and 1 In", "bonds_broken": "2 In–O and 2 Zn–O", "bonds_made": "2 In–O and 1 Zn–O"}, "atoms_within_3.5_Å_xyz": "O 0.44 -0.36 -0.35; O -0.44 0.36 0.35; Zn 0.50 -2.08 1.04; Zn -0.54 -1.67 -1.74; O 1.78 1.83 0.10; In -1.58 1.76 -1.01; O -1.16 -2.41 0.07; O -1.51 -0.07 -2.21; Zn 2.20 0.80 -1.43; O 1.27 -0.94 2.26; In 2.56 0.59 1.66; In -0.23 0.03 3.28; O 3.32 -0.43 -0.32; O -1.35 3.13 0.44; Zn -0.11 0.63 -3.39; Ga -2.91 -1.88 0.29", "its_own_atoms'_wavenumbers_cm⁻¹": [1094, 412, 343, 288, 221, 129], "formation_energy_eV": {"r²SCAN": 0.76, "HSE06": 1.08, "DD-PBE0": 0.71, "HISS": 0.45}, "of_which_the_images'_correction_in_r²SCAN_eV": 0.07, "to_add_for_a_free_energy_eV": {"against": "0.2 bar of O₂", "100 °C": 0.71}}, {"charge": "−2", "starting_structures": "49", "it_is": "a peroxide ion", "bonds": ["O–O at 1.505 Å"], "its_anions": [{"atom": "O", "its_metals_(and_how_many_O_each_has)": "Zn at 2.02 Å (3 O), Zn at 2.04 Å (3 O), Zn at 2.10 Å (3 O)", "Bader_charge_e": -0.74}, {"atom": "O", "its_metals_(and_how_many_O_each_has)": "In at 2.14 Å (4 O)", "Bader_charge_e": -0.69}], "from_the_chosen_site_Å": 3.76, "film's_change": {"furthest_move": "O by 1.56 Å", "move_over_0.5_Å": "1 O, 2 Zn and 1 In", "bonds_broken": "2 In–O and 3 Zn–O", "bonds_made": "1 In–O and 1 Zn–O"}, "its_own_atoms'_wavenumbers_cm⁻¹": [822, 494, 461, 387, 245, 204], "highest_filled_Kohn–Sham_level,_where_it's_over_the_valence_edge_and_lies_at_the_defect,_from_the_conduction_edge_eV": {"r²SCAN": -0.41, "HSE06": -1.54, "DD-PBE0": -2.33, "HISS": -2.53, "HSE06, relaxed": -1.5}, "formation_energy_eV": {"r²SCAN": 0.44, "HSE06": 0.51, "DD-PBE0": -0.2, "HISS": -0.63, "HSE06, relaxed": 0.36}, "of_which_the_images'_correction_in_r²SCAN_eV": 0.37, "to_add_for_a_free_energy_eV": {"against": "0.2 bar of O₂", "100 °C": 0.76}}], "between_the_charges'_forms_in_r²SCAN_Å": {"0 and −1": 0.5, "0 and −2": 0.7, "−1 and −2": 0.2}, "levels_from_the_conduction_edge_eV": {"(0/−2)": {"r²SCAN": -0.43, "HSE06": -0.69, "DD-PBE0": -1.04, "HISS": -1.25, "HSE06, relaxed": -0.74}, "(0/−1)": {"r²SCAN": -0.53, "HSE06": -0.81, "DD-PBE0": -1.17, "HISS": -1.42}, "(−1/−2)": {"r²SCAN": -0.32, "HSE06": -0.57, "DD-PBE0": -0.92, "HISS": -1.08}}, "correlation_energy_U,_the_second_electron's_level_less_the_first's_eV": {"r²SCAN": 0.21, "HSE06": 0.24, "DD-PBE0": 0.25, "HISS": 0.34}, "stablest_of_these_charges_at_the_conduction_edge,_before_any_hop": {"r²SCAN": "−2", "HSE06": "−2", "DD-PBE0": "−2", "HISS": "−2", "HSE06, relaxed": "−2"}, "those_methods_agree_on_it": true, "notes": ["At charge −1, relaxing in HSE06 led to another structure, with a move of 0.5 Å, so that has no value."], "note_on_the_runs": "A run of rough relaxations has up to four, with the time of all and the steps of the longest.", "run_times": ["rough r²SCAN relaxations of a search, in our DFT code, 8 runs (168 to 170 atoms): 65 to 4,761 s each on 8 vCPUs (AMD EPYC, Intel Xeon).", "rough r²SCAN relaxations of a search, in our DFT code, 31 runs (168 to 170 atoms): 108 to 1,015 s each on 4 vCPUs (AMD EPYC, Intel Xeon).", "relaxations with a learned potential, and not DFT, 2 runs (170 atoms): 8 s each on one shared H100.", "r²SCAN relaxation and single point, in our DFT code (170 atoms): 469 s on 16 vCPUs (AMD EPYC).", "single points in HSE06, DD-PBE0, HISS, with the search for lower states, in our DFT code, 3 runs (170 atoms): 51 to 216 s each on one H100.", "HSE06 relaxation and single point, in our DFT code, 3 runs (170 atoms): 24 to 109 s each on one H100.", "r²SCAN force constants by finite differences, in our DFT code, 4 runs (168 to 170 atoms): 213 to 3,189 s each on 8 vCPUs (AMD EPYC, Intel Xeon).", "r²SCAN relaxation and single point, in our DFT code, 3 runs (168 to 170 atoms): 282 to 457 s each on 8 vCPUs (AMD EPYC, Intel Xeon).", "the molecule O₂ in each method, in our DFT code (2 atoms): 46 s on one H200.", "single points in HSE06, DD-PBE0, HISS, with the search for lower states, in our DFT code (168 atoms): 54 s on one H200.", "HSE06 relaxation and single point, in our DFT code (168 atoms): 21 s on one H200.", "single points in r²SCAN, HSE06, DD-PBE0, HISS, with the search for lower states, in our DFT code (168 atoms): 129 s on one H200.", "single points in HSE06, with the search for lower states, in our DFT code (168 atoms): 40 s on one H200."]}